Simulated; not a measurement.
{"film": "amorphous InGaZnO₄ of low density (5.24 g/cm³)", "defect": "an oxygen vacancy", "method": "Plane-wave PAW DFT in VASP 6.6.1, with the potentials In_d, Ga_d_GW, Zn, O and H, at 450 eV, in a periodic amorphous cell of about 72 metal atoms, made self-consistent at the one k-point (¼, ¼, ¼). Each run begins with a rough one in PBEsol, which in a charged cell gives a BRMIX warning, as it starts from neutral atoms. Every run is a single point at a structure that r²SCAN relaxed in our DFT code, in a cell that a learned potential had quenched. A defect's structure is a minimum from a search about one site. It needn't be the lowest there, nor its charge the stable one. The cell has one defect for about 100 O, and a uniform background cancels any charge. Its O are matched to the perfect film's by the least movement, which also names any vacant site, and a distance from the defect is from the nearest of that site and its H. r²SCAN and LAK are meta-GGAs, and HSE06 is a screened hybrid. A hyperfine coupling, as ESR or ENDOR sees it, is between the cell's one unpaired electron and a nucleus, with the atoms at rest, scalar relativity and no spin–orbit coupling. It has an isotropic (Fermi contact) part and a dipolar one, and its principal values include both. The core's polarisation is included for O, and left out for the metals. The nuclear g-factors are 5.586 for ¹H, −0.758 for ¹⁷O, 1.231 for ¹¹⁵In, 1.344 for ⁶⁹Ga and 0.350 for ⁶⁷Zn, from PySCF's table. An atom's spin is that within its own sphere, so the atoms' spins add up to less than one, and H's small sphere holds only about 37% of a neutral H atom's. The spread is the share of the atoms over which the spin lies, by the participation ratio of their spins' sizes. The pattern's standard deviation is that in field of all the ESR lines together, resolved splittings included, from the couplings of all the cell's In, Ga and H, taken as those isotopes, over all directions, at a g of 2 and in a much greater field. It isn't one line's width, and where one nucleus gives most of it, ESR may see separate lines. In, Ga and Zn count as bonded to O within 2.65, 2.35 and 2.5 Å, and to H within 2.45, 2.2 and 2.25, and H to O within 1.3.", "film's_making": "The film is modelled by 8 cubic, periodic and stoichiometric cells of 168 atoms, with no surface and no hydrogen of their own. A learned potential cooled each from a melt, at 10 K/ps from 1,900 to 700 K, in a swollen box that it then released, which left it less dense, with wider voids. r²SCAN relaxed the cells to zero pressure, though a cube keeps a shear stress of about 1 GPa, and aged them: it put a vacancy (neutral, and +2) or a proton at each O, or a hydride beside each metal atom, relaxed, undid that and relaxed again, and kept any form that was over 0.04 eV lower with no O–O or metal–metal bond. A wider search can still find lower ones. A sputtered or ALD film isn't made so, and its structure may differ.", "known_errors": "Such a form is almost never the stable one, and many sites have none. Of about 2,100, 99% lay over the mean of the two neighbouring charges in HSE06, and a neutral H atom by 1.7 to 3.2 eV. In eight small radicals in r²SCAN, each element's largest principal values were on average within 3% of those of PySCF with all electrons. In another, whose spin lies in a p orbital of O, r²SCAN's isotropic part there was 50% too large, and HSE06's 4%. At a Zn with spin in its d shell, the core's term that is left out can exceed the isotropic coupling. In six defects' cells in r²SCAN, four k-points moved the largest isotropic coupling by at most 3%, though in three the gap closed, so a larger cell, which wasn't tried, might not hold the electron so. LAK's and HSE06's values are at r²SCAN's structure, and would differ at their own. No second code has repeated a film.", "lab_check": "Against the largest principal values at ten nuclei, of interstitial Zn in ZnSe, H in CaF₂, muonium in MgO and the radicals ZnH, GaO and InO, HSE06's median miss was 5%, with eight within 30%, which passes our bars of 15% and three quarters. r²SCAN's was 5%, and LAK's 6%. But the only Ga and In among them, in GaO and InO, were 46 and 68% too small in HSE06, 30 and 44% in r²SCAN, and 10 and 12% in LAK. We found no measured coupling of a vacancy, or in a film.", "series": "Hyperfine couplings: oxygen vacancies in amorphous InGaZnO₄ of low density (5.24 g/cm³)", "cell": {"name": "cell 6, site 162", "atoms_with_no_defect": "In24 Ga24 Zn24 O96", "side_Å": 13.49, "film's_density_g/cm³": 5.24}, "charge": "+1", "metals_about_the_vacant_site_in_the_perfect_film": "InZn2", "atoms_within_4_Å_of_the_defect_or_described_below,_by_their_numbers_in_this_cell,_xyz_in_Å": "the vacant site: 0.00 0.00 0.00; Zn 53: -0.64 -1.68 -0.97; In 1: -1.28 1.61 -0.83; O 101: -0.22 -2.23 1.00; O 150: 0.71 2.22 -0.91; O 157: -1.21 -0.64 -2.46; Zn 57: 2.92 0.26 0.28; O 117: 1.32 -2.32 -1.26; Ga 37: 1.55 -2.57 0.61; Ga 33: 1.28 2.90 0.72; O 89: 2.73 -1.35 1.30; O 75: -3.22 0.66 -1.09; O 144: 2.70 1.87 1.22; O 134: 3.25 -0.02 -1.59; O 122: -0.13 3.18 1.78; Ga 24: 2.44 -1.39 -2.51; O 137: -1.77 -3.28 -0.96; Ga 31: -1.48 -3.56 0.80; O 138: -2.56 3.02 0.19; In 3: 1.53 3.83 -2.00; In 16: -3.35 -0.68 -2.78; In 20: -4.97 0.08 -0.03", "about_this_form": ["In r²SCAN this form's highest filled level lies over the conduction edge or within 0.6 eV of it, so in a larger cell the band may take its electrons."], "electrons": "one more than O²⁻, OH⁻, H⁻ and H₂ need", "spin's_spread": {"r²SCAN": 0.077, "LAK": 0.072, "HSE06": 0.051}, "atom_with_the_most_spin_in_its_sphere": {"r²SCAN": "In 1", "LAK": "In 1", "HSE06": "In 1"}, "nuclei,_which_are_any_H_and_the_atoms_with_the_most_spin_or_contact_density": [{"nucleus": "¹¹⁵In of atom 1", "neighbours": "O at 2.08, 2.16, 2.17 and 2.20 Å; nearest metal In at 2.93 Å", "from_the_defect_Å": 2.22, "in_the_perfect_film": "O at 2.08, 2.08, 2.15, 2.21 and 2.31 Å; nearest metal In at 3.00 Å", "moved_from_there_Å": 0.17, "spin_in_s,_p_and_d": {"r²SCAN": "0.110 0.040 0.004", "LAK": "0.116 0.043 0.003", "HSE06": "0.141 0.042 0.007"}, "isotropic_coupling_MHz": {"r²SCAN": 3461, "LAK": 3382, "HSE06": 4093}, "principal_values_MHz": {"r²SCAN": [3421, 3423, 3539], "LAK": [3336, 3340, 3471], "HSE06": [4046, 4049, 4184]}}, {"nucleus": "¹⁷O of atom 150", "neighbours_(and_how_many_O_each_metal_has)": "Ga at 1.86 Å (4 O), In at 2.08 Å (4 O), In at 2.12 Å (5 O)", "from_the_defect_Å": 2.5, "in_the_perfect_film": "Ga at 1.85 Å (4 O), In at 2.02 Å (5 O), In at 2.08 Å (5 O)", "moved_from_there_Å": 0.33, "spin_in_s,_p_and_d": {"r²SCAN": "0.012 0.028 0.000", "LAK": "0.012 0.034 0.000", "HSE06": "0.014 0.029 0.000"}, "isotropic_coupling_MHz": {"r²SCAN": -110, "LAK": -111, "HSE06": -131}, "principal_values_MHz": {"r²SCAN": [-104, -105, -121], "LAK": [-105, -105, -122], "HSE06": [-123, -124, -144]}}, {"nucleus": "¹⁷O of atom 75", "neighbours_(and_how_many_O_each_metal_has)": "In at 2.13 Å (5 O), In at 2.16 Å (5 O), In at 2.17 Å (4 O), In at 2.23 Å (6 O)", "from_the_defect_Å": 3.47, "in_the_perfect_film": "In at 2.14 Å (5 O), In at 2.16 Å (5 O), In at 2.21 Å (5 O), In at 2.22 Å (6 O)", "moved_from_there_Å": 0.09, "spin_in_s,_p_and_d": {"r²SCAN": "0.010 0.022 0.000", "LAK": "0.009 0.027 0.000", "HSE06": "0.012 0.022 0.000"}, "isotropic_coupling_MHz": {"r²SCAN": -91, "LAK": -88, "HSE06": -108}, "principal_values_MHz": {"r²SCAN": [-86, -87, -100], "LAK": [-83, -84, -98], "HSE06": [-103, -104, -118]}}, {"nucleus": "¹¹⁵In of atom 3", "neighbours": "O at 2.08, 2.12, 2.16, 2.16 and 2.22 Å; nearest metal Ga at 2.89 Å", "from_the_defect_Å": 4.59, "in_the_perfect_film": "O at 2.02, 2.05, 2.15, 2.19 and 2.26 Å; nearest metal Ga at 2.88 Å", "moved_from_there_Å": 0.12, "spin_in_s,_p_and_d": {"r²SCAN": "0.017 0.004 0.000", "LAK": "0.016 0.004 0.000", "HSE06": "0.020 0.005 0.000"}, "isotropic_coupling_MHz": {"r²SCAN": 550, "LAK": 465, "HSE06": 566}, "principal_values_MHz": {"r²SCAN": [547, 547, 558], "LAK": [460, 461, 473], "HSE06": [562, 562, 576]}}, {"nucleus": "¹¹⁵In of atom 20", "neighbours": "O at 2.07, 2.07, 2.13, 2.18 and 2.25 Å; nearest metal Ga at 2.92 Å", "from_the_defect_Å": 4.97, "in_the_perfect_film": "O at 2.07, 2.08, 2.14, 2.17 and 2.25 Å; nearest metal Ga at 2.92 Å", "moved_from_there_Å": 0.04, "spin_in_s,_p_and_d": {"r²SCAN": "0.008 0.001 0.000", "LAK": "0.007 0.001 0.000", "HSE06": "0.009 0.002 0.000"}, "isotropic_coupling_MHz": {"r²SCAN": 246, "LAK": 205, "HSE06": 244}, "principal_values_MHz": {"r²SCAN": [244, 244, 250], "LAK": [204, 204, 209], "HSE06": [241, 241, 249]}}, {"nucleus": "¹¹⁵In of atom 16", "neighbours": "O at 2.06, 2.08, 2.16, 2.16 and 2.23 Å; nearest metal In at 3.21 Å", "from_the_defect_Å": 4.41, "in_the_perfect_film": "O at 2.07, 2.09, 2.11, 2.16 and 2.24 Å; nearest metal In at 3.23 Å", "moved_from_there_Å": 0.02, "spin_in_s,_p_and_d": {"r²SCAN": "0.008 0.000 0.000", "LAK": "0.007 0.000 0.000", "HSE06": "0.009 0.000 0.000"}, "isotropic_coupling_MHz": {"r²SCAN": 250, "LAK": 210, "HSE06": 261}, "principal_values_MHz": {"r²SCAN": [248, 249, 251], "LAK": [209, 210, 212], "HSE06": [259, 260, 263]}}], "ESR_pattern's_standard_deviation_mT": {"whole": {"r²SCAN": 363.8, "LAK": 353.3, "HSE06": 427.2}, "without_the_nucleus_that_adds_most": {"r²SCAN": 78.9, "LAK": 65.7, "HSE06": 78.2}}, "run_times": ["r²SCAN single point with spin, and hyperfine couplings, in VASP (167 atoms): 2,413 s on 16 vCPUs (AMD EPYC).", "LAK single point with spin, and hyperfine couplings, in VASP (167 atoms): 3,176 s on 16 vCPUs (AMD EPYC).", "HSE06 single point with spin, and hyperfine couplings, in VASP (167 atoms): 3,543 s on 32 vCPUs (AMD EPYC)."]}